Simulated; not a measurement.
{"formula": "CsTmMo2O8", "space_group": "P-3m1", "property": "band gap", "method": {"name": "HSE06, without phonons or spin–orbit coupling", "program": "our DFT code"}, "notes": ["Real 4f levels can lie within the gap, and absorb light below it.", "The remaining notes are on the crystal's structure and ground state.", "Tm is calculated as trivalent, with its 4f electrons held in the core, so their moment and levels are left out. Its PAW file is pslibrary's, regenerated with an added f projector that was set by agreement with VASP.", "Tm's empty 4f level may really lie below the conduction band, and narrow the gap."], "values": {"band_gap_eV": 5.56, "gap_type": "direct", "valence_top_at": "Γ", "conduction_bottom_at": "Γ", "least_direct_gap_eV": 5.56}, "structure": {"cell": {"a": 5.96, "c": 8.162}, "sites": [["Cs", "1a", 0, 0, 0], ["Tm", "1b", 0, 0, 0.5], ["Mo", "2d", "1/3", "2/3", 0.2682], ["O", "2d", "1/3", "2/3", 0.0572], ["O", "6i", 0.1698, 0.8302, 0.3375]], "relaxed_in": "r²SCAN", "starting_structure": "a calculated one from the Open Quantum Materials Database"}, "ground_state": {"method": "r²SCAN", "program": "our DFT code", "energy_above_hull_meV_per_atom": 14, "band_gap_eV": 4.5, "magnetic_order_without_4f_moments": "none"}, "notes_on_the_results": {"notes": ["The remaining notes are on the crystal's structure and ground state.", "The crystal lies 14 meV per atom above another structure of this formula, one from the Materials Project in space group P2/c."], "on_the_method": {"known_error": "In our tests on 35 oxides of early transition metals to which it gave over 4 eV, HSE06's gap was always wider than the measured one, mostly an edge of absorption, by 1.0 eV on average."}}, "run_times": {"this_property": ["Our DFT code, HSE06 single point with band energies (12 atoms, 36 k-points, bands at 4 k-points): 33 s on 16 vCPUs (AMD EPYC)."]}}